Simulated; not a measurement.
{"formula": "KGa3", "space_group": "I-4m2", "property": "pair of antisites", "of": {"defect": "Ga and K on each other's sites", "charge": 0}, "method": {"name": "r²SCAN supercell, relaxed in a fixed cell", "program": "dft", "known_error": "It wasn't checked against measurement; in our tests larger cells changed it by up to 0.52 eV, and may change it by more where the two atoms aren't neighbours or leave their sites."}, "notes": ["Only the neutral defect was calculated, though in a crystal with a gap a charged one may cost less.", "An element's sites are numbered in the order in which the structure lists them."], "caution": "The crystal's structure or ground state is in some doubt; see the notes after the results.", "values": {"energy_to_exchange_two_nearby_atoms_eV": null}, "structure": {"cell": {"a": 6.232, "c": 14.716}, "sites": [["K", "2a", 0, 0, 0], ["K", "4f", 0, 0.5, 0.1264], ["Ga", "2b", 0, 0, 0.5], ["Ga", "8i", 0.2058, 0, 0.2219], ["Ga", "8i", 0.3061, 0, 0.3923]], "relaxed_in": "r²SCAN", "starting_structure": "a measured one from the Crystallography Open Database"}, "ground_state": {"method": "r²SCAN", "program": "dft", "energy_above_hull_meV_per_atom": 0, "magnetic_order": "none"}, "notes_on_the_results": {"notes": ["Its energy isn't settled. A pair that lies 0.15 eV above the cheapest fails a check. Of the 28 atoms over 5.3 Å away, it moves 1 by more than the 0.5 Å that is allowed. The largest such move is K's 0.79 Å, so the supercell may be too small for it, or the crystal unstable. In a supercell of 60 atoms that repeats every 12.3 Å, the calculation gave 2.52 eV for the exchange of Ga3–K2 (6.09 Å). A lone swap's energy in this crystal may be very different, so nothing here counts as a value. A learned potential (PET-OMat) gave DFT its first guess. Ga1–K2 (3.63 Å), Ga3–K2 (3.66 Å), Ga2–K2 (4.04 Å) and Ga2–K1 (3.51 Å) don't count, since on relaxing one of the two atoms goes back to its own site.", "The remaining notes are on the crystal's structure and ground state.", "In r²SCAN, a gap as narrow as this crystal's is often half the real one, or less."]}, "run_times": {"this_property": ["The learned potential PET-OMat, relaxations of a supercell with an antisite pair, 2 runs (60 atoms): 78 s (8 defect positions) and 84 s (12 defect positions) on 16 vCPUs.", "r²SCAN relaxation in a fixed cell, 18 runs (60 atoms, 2×2×2 k-mesh): from 40 s (6 steps) to 3.5 min (26 steps) on 16 vCPUs (Intel Xeon), summing to 30 min.", "r²SCAN single point, 34 runs (60 atoms): from 31 s to 2.7 min (both of those: 2×2×2 k-mesh, spin-polarised) on 16 vCPUs, summing to 49 min.", "r²SCAN single point, 2 runs (12 atoms): 9 s (40 k-points) and 16 s (135 k-points) on 4 vCPUs (Intel Xeon).", "Together these used 22 vCPU-hours.", "Its runs, timed or not, include those on the perfect crystal."]}}